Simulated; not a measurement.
{"formula": "Ba3Co10O17", "space_group": "R-3m", "property": "a calculation that gave no result", "of": {"calculation": "the vibrations' shifts with pressure"}, "method": {"name": "the vibrations' shifts with pressure, for the crystal as relaxed in r²SCAN+U (U = 2.3 eV on Co)", "program": "dft"}, "notes": ["The remaining notes are on the crystal's structure and ground state.", "r²SCAN+U can choose the wrong magnetic order, or give one to a crystal that really has none."], "caution": "The crystal's structure or ground state is in some doubt; see the notes after the results.", "structure": {"cell": {"a": 5.683, "c": 35.786}, "sites": [["Ba", "3a", 0, 0, 0], ["Ba", "6c", 0, 0, 0.3995], ["Co", "3b", 0, 0, 0.5], ["Co", "6c", 0, 0, 0.0878], ["Co", "6c", 0, 0, 0.2317], ["Co", "6c", 0, 0, 0.3045], ["Co", "9d", 0.5, 0, 0.5], ["O", "6c", 0, 0, 0.1404], ["O", "9e", 0.5, 0, 0], ["O", "18h", 0.153, 0.847, 0.1971], ["O", "18h", 0.1518, 0.8482, 0.7347]], "relaxed_in": "r²SCAN+U (U = 2.3 eV on Co)", "starting_structure": "a measured one from the Crystallography Open Database"}, "ground_state": {"method": "r²SCAN+U", "program": "dft", "energy_above_hull_meV_per_atom": 43, "magnetic_order": "ferromagnetic", "kind_of_order_is_decided_in_this_method": false}, "notes_on_the_results": {"notes": ["It was stopped before it finished.", "The remaining notes are on the crystal's structure and ground state.", "The magnetic order is undecided, since a search that included doubled cells couldn't be completed, and an order in one may lie lower.", "The ground state's Fermi level lies about 1.5 eV below a gap of about 0.3 eV, with 3 holes between them for every 30 atoms.", "The crystal comes out as a metal with its U, which suits insulators: a U favours moments, and an order of charges or orbitals that would open a gap can be missed."]}, "run_times": {"this_calculation": ["r²SCAN+U relaxation in a fixed cell, 5 runs (30 atoms, 324 k-points, spin-polarised): from 2.6 min (3 steps) to 7.0 min (4 steps) on 16 vCPUs (Intel Xeon), summing to 23 min.", "r²SCAN+U finite-difference Γ-point phonons with their ground state, unfinished (30 atoms, 324 k-points, spin-polarised): 5.0 h on 32 vCPUs (Intel Xeon).", "Together these used 166 vCPU-hours."]}}